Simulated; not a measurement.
{"formula": "HfVGe", "space_group": "P4/nmm", "property": "surface energy and work function", "of": {"face": "(1 0 1)", "terminations": ["half a plane of Hf, with Hf at 0.74 Å beneath it as cut", "half a plane of Hf, with V at 0.45 Å beneath it as cut"]}, "method": {"name": "r²SCAN on a slab", "program": "dft", "known_error": "In our r²SCAN tests on four faces of Fe and Ni, work functions were 0.25 to 1.0 eV too low, and Fe's mean surface energy matched measurement; other magnets' are untested."}, "notes": ["The slab was started in the crystal's magnetic order, and no other was tried at the face.", "The surface stress is rough: in our test on one face of a metal, it went from 0.8 to 1.9 N/m with the mesh and the thickness.", "The moments are sizes, for each element's outermost atoms, however deep those lie. Each is within a sphere whose radius is about 0.4 of its atom's shortest bond, so a change in that bond at the face changes the value by that alone.", "The cut leaves half of one plane on each side, and a face that ends in a whole plane can have very different values.", "The cut breaks 16.6 Hf–V (3.21 Å), 15.0 Hf–Ge (2.73 to 2.81 Å), 13.3 Hf–Hf (3.29 to 3.69 Å), 6.7 V–Ge (2.59 Å) and 6.7 V–V (2.61 Å) bonds per nm², for the two new faces together.", "The slab's two sides differ, so its energy and stress are their means, and any pair of numbers is in the order of the terminations.", "The slab is bare and stoichiometric. A learned potential (PET-OMat) chose its cut and starting positions, from which r²SCAN relaxed it, with its middle held. A reconstruction may have been missed, and no other thickness was tried.", "The values leave out spin–orbit coupling."], "caution": "The crystal's structure or ground state is in some doubt; see the notes after the results.", "values": {"mean_surface_energy_J_per_m2": 2.65, "work_function_eV": [3.46, 3.58], "mean_tensile_surface_stress_averaged_over_directions_N_per_m": 0.5, "outer_atoms_move_out_from_slab_middle_A": [{"Hf": -0.15}, {"Hf": -0.26}], "moment_within_spheres_of_topmost_atoms_μB": [{"V": {"least": 1.54, "greatest": 1.91}}, {"V": 1.67}], "their_moment_within_spheres_in_the_crystal_μB": [{"V": 0.73}, {"V": 0.73}]}, "structure": {"origin_choice": 2, "cell": {"a": 3.691, "c": 7.26}, "sites": [["Hf", "2c", 0.25, 0.25, 0.3622], ["V", "2a", 0.75, 0.25, 0], ["Ge", "2c", 0.25, 0.25, 0.7496]], "relaxed_in": "r²SCAN", "starting_structure": "a calculated one from the Open Quantum Materials Database", "slab": {"atoms": 48, "thickness_A": 13.2, "surface_cell": {"a": 3.69, "b": 16.29, "gamma": 90.0}}}, "ground_state": {"method": "r²SCAN", "program": "dft", "energy_above_hull_meV_per_atom": 0, "magnetic_order": "antiferromagnetic", "kind_of_order_is_decided_in_this_method": false}, "notes_on_the_results": {"notes": ["Another cut of this face gives 2.59 J/m², as the mean of its two sides.", "The remaining notes are on the crystal's structure and ground state.", "The magnetic order is undecided, since the lowest states are too close to rank with confidence. Only some starts reach its moments, and DFT often gives such a metal moments that the real one lacks, so this one's may not be real."]}, "run_times": {"this_property": ["The learned potential PET-OMat, first guess at the structure, which DFT may not use (12 atoms): 6 s on 4 vCPUs (AMD EPYC).", "The learned potential PET-OMat, screening and relaxations of candidate slabs, 3 runs (at most 96 atoms): from 39 s (1 face) to 2.1 min (12 faces) on 16 vCPUs (AMD EPYC), summing to 4.0 min.", "r²SCAN relaxation in a fixed cell (12 atoms, 100 k-points, spin-polarised, cell with vacuum, 5 steps): 2.3 min on 4 vCPUs (Intel Xeon 6975P-C).", "r²SCAN relaxation in a fixed cell, 3 runs (30 k-points, spin-polarised, cell with vacuum): from 3.1 min (36 atoms, 6 steps) to 28 min (48 atoms, 8 steps) on 16 vCPUs (AMD EPYC), summing to 48 min.", "r²SCAN single point, 2 runs (12 atoms, spin-polarised): 79 s (1,125 k-points) and 2.6 min (225 k-points, cell with vacuum) on 4 vCPUs.", "r²SCAN single point, 3 runs (spin-polarised): from 78 s (12 atoms, 1,080 k-points) to 1.9 min (36 atoms, 60 k-points, cell with vacuum) on 16 vCPUs (AMD EPYC), summing to 5.0 min.", "r²SCAN single point, 2 runs (48 atoms, 60 k-points, spin-polarised, cell with vacuum): 4.5 to 7.7 min each on 32 vCPUs (AMD EPYC).", "Together these used 22 vCPU-hours.", "These runs were for 4 cuts of its faces together."]}}